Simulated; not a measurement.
{"formula": "YMgCu2", "space_group": "Fm-3m", "property": "plasma frequency and Fermi velocity", "method": {"name": "r²SCAN", "program": "The DFT code and BoltzTraP2 26.3.1", "known_error": "In our tests on 28 metals, its plasma frequencies missed the measured ones by 13% in the median and were mostly too high, most of all in the magnets Fe and FeSn, at 1.7 and 2.6 times the measured."}, "notes": ["BoltzTraP2 interpolated the bands from 256 irreducible k-points. The sums over the Fermi surface are at 300 K, without spin–orbit coupling. The plasma frequency is Drude's, unscreened. All electrons are taken to have one mean free path λ, which isn't calculated. Correlations that make electrons heavier are left out."], "caution": "The crystal's structure or ground state is in some doubt; see the notes after the results.", "structure": {"cell": {"a": 6.618}, "sites": [["Y", "4a", 0, 0, 0], ["Mg", "4b", 0.5, 0.5, 0.5], ["Cu", "8c", 0.25, 0.25, 0.25]], "relaxed_in": "r²SCAN", "starting_structure": "a calculated one from the Alexandria database"}, "values": {"plasma_frequency_eV": 5.66, "rms_fermi_velocity_1e5_m_per_s": 5.6, "resistivity_times_mean_free_path_1e-16_ohm_m2": 9.31}, "ground_state": {"method": "r²SCAN", "program": "dft", "energy_above_hull_meV_per_atom": 41, "magnetic_order": "none"}, "notes_on_the_results": {"notes": ["On their own k-mesh, these sums have 0.71 states per eV and atom at the Fermi level.", "The remaining notes are on the crystal's structure and ground state.", "Another structure of this formula, one built by analogy with a form of CeMgCu₂, in space group P6_3/mmc, lies 21 meV per atom below the crystal."]}, "run_times": {"this_property": ["r²SCAN single point with band energies, 5 runs (4 atoms, 9×9×9 k-mesh): from 6 s (bands at 45 k-points) to 12 s (bands at 320 k-points) on 4 vCPUs (AMD EPYC), summing to 48 s.", "BoltzTraP2, band interpolation and Boltzmann transport, 3 runs (4 atoms, 4 bands): from 9 s (256 irreducible k-points) to 11 s (45 irreducible k-points) on 4 vCPUs (AMD EPYC), summing to 30 s.", "Together these used 5.2 vCPU-minutes."]}}